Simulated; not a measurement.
{"formula": "CaNiGe", "space_group": "P4/nmm", "property": "Bader charges", "method": {"name": "r²SCAN, with Bader's analysis of the density", "program": "our DFT code", "known_error": "In our tests on over 100 crystals, our DFT code's and VASP's mean charges of an element differed by 0.01 e in the median, and by about 0.3 e at most, in perchlorates, where our DFT code's match a calculation with all the electrons."}, "notes": ["A Bader charge is not an oxidation state: in a salt it's usually smaller, and in an alloy it also counts how the atoms share the space.", "Our own script averages the atoms' charges, and gives any maximum of the density on a bond between two like atoms of a non-metal or metalloid to those atoms.", "Electrons between the atoms, as in an electride, count as an atom's unless the density has a maximum there.", "The remaining notes are on the crystal's structure and ground state.", "A real form can lie above another if it is made at high pressure or temperature. DFT can also misrank two forms, as r²SCAN puts rutile above anatase, and hcp Co above bcc."], "values": {"mean_charges_e": {"Ca": 1.33, "Ni": -0.37, "Ge": -0.96}, "mean_basin_volumes_Å3": {"Ca": 14.8, "Ni": 14.7, "Ge": 27.7}}, "structure": {"origin_choice": 2, "cell": {"a": 4.161, "c": 6.606}, "sites": [["Ca", "2c", 0.25, 0.25, 0.3202], ["Ni", "2a", 0.75, 0.25, 0], ["Ge", "2c", 0.25, 0.25, 0.816]], "relaxed_in": "r²SCAN", "starting_structure": "a calculated one from the Materials Project"}, "ground_state": {"method": "r²SCAN", "program": "our DFT code", "energy_above_hull_meV_per_atom": 22, "magnetic_order": "none"}, "notes_on_the_results": {"notes": ["The remaining notes are on the crystal's structure and ground state.", "The crystal lies 22 meV per atom above another structure of this formula, one from Alexandria in space group P2_1/c."]}, "run_times": {"this_property": ["Our DFT code, r²SCAN single point with Bader charges (6 atoms, 720 k-points): 10 s on 4 vCPUs (AMD EPYC)."]}}